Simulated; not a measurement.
{"series": "Loss of Me from MMe2(OSiH3) as a radical, in the gas", "what_changes": "the central atom, M", "about": "These values are gathered from the members' own records, and the series may have further members that aren't given here. A pair of members is compared in the methods that have both. The methods disagree on it if two put it in opposite orders, each by more than any stated margin, and it's otherwise too close to tell if one is within that margin. Signs are counted likewise. A percentage is null where the mean size is within the margin. Agreement between methods doesn't show that they're right.", "quantities": [{"quantity": "the reaction's enthalpy at 298 K, in kJ/mol", "methods_and_checks": ["Single points, in Gaussian bases, on PBE0-D3(BJ) structures, with shared vibrational and spin–orbit terms. CCSD(T) is in a triple-zeta basis, with MP2's correction to quadruple zeta. A member may never have been made. The check that follows covers only the members that are marked as within it. On 36 measured main-group bond enthalpies (nearly all to H, halogens or alkyls, and none of them to Ga or In), ωB97M-V is off by a mean of 10 kJ/mol (3.1%), and passes the marks that were set beforehand."], "members": [{"member": "BMe2(OSiH3)", "ωB97M-V": 435.8, "PBE0-D3(BJ)": 417.4, "r²SCAN-D4": 397.2, "ωB97M(2)": 432.6, "CCSD(T)": 424.3}, {"member": "AlMe2(OSiH3)", "ωB97M-V": 356.9, "PBE0-D3(BJ)": 333.2, "r²SCAN-D4": 320.5, "ωB97M(2)": 351.3, "CCSD(T)": 345.5}, {"member": "GaMe2(OSiH3)", "ωB97M-V": 314.1, "PBE0-D3(BJ)": 304.4, "r²SCAN-D4": 288.4, "ωB97M(2)": 317.7, "CCSD(T)": 316.9}, {"member": "InMe2(OSiH3)", "ωB97M-V": 265.9, "PBE0-D3(BJ)": 252.2, "r²SCAN-D4": 233.7, "ωB97M(2)": 265.4, "CCSD(T)": 260.6}], "agreement": {"margin": 4.0, "all methods": {"on_each_member's_sign": {"agree": 4, "disagree": 0}, "on_each_pair's_order": {"agree": 6, "disagree": 0}}, "PBE0-D3(BJ) against ωB97M-V": {"on_each_member's_sign": {"agree": 4, "disagree": 0}, "on_each_pair's_order": {"agree": 6, "disagree": 0}, "mean_difference": -16.4, "mean_absolute_difference_as_percent_of_the_mean_size": 4.8, "mean_absolute_difference_in_changes_between_members_as_percent_of_their_mean_size": 8.5}, "r²SCAN-D4 against ωB97M-V": {"on_each_member's_sign": {"agree": 4, "disagree": 0}, "on_each_pair's_order": {"agree": 6, "disagree": 0}, "mean_difference": -33.2, "mean_absolute_difference_as_percent_of_the_mean_size": 9.7, "mean_absolute_difference_in_changes_between_members_as_percent_of_their_mean_size": 7.8}, "ωB97M(2) against ωB97M-V": {"on_each_member's_sign": {"agree": 4, "disagree": 0}, "on_each_pair's_order": {"agree": 6, "disagree": 0}, "mean_difference": -1.42, "mean_absolute_difference_as_percent_of_the_mean_size": 0.9, "mean_absolute_difference_in_changes_between_members_as_percent_of_their_mean_size": 5.5}, "CCSD(T) against ωB97M-V": {"on_each_member's_sign": {"agree": 4, "disagree": 0}, "on_each_pair's_order": {"agree": 6, "disagree": 0}, "mean_difference": -6.35, "mean_absolute_difference_as_percent_of_the_mean_size": 2.3, "mean_absolute_difference_in_changes_between_members_as_percent_of_their_mean_size": 8.9}}}, {"quantity": "the length of the bond that breaks, in Å", "methods_and_checks": ["Relaxed in PBE0-D3(BJ), in the DFT code. On 33 measured gas-phase bond lengths, PBE0-D3(BJ) is off by a mean of 0.009 Å (0.5%), and passes the marks that were set beforehand."], "members": [{"member": "BMe2(OSiH3)", "PBE0-D3(BJ)": 1.575}, {"member": "AlMe2(OSiH3)", "PBE0-D3(BJ)": 1.946}, {"member": "GaMe2(OSiH3)", "PBE0-D3(BJ)": 1.947}, {"member": "InMe2(OSiH3)", "PBE0-D3(BJ)": 2.136}]}]}